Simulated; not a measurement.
{"title": "Diffusion of Pt through Ta₂AlC, by Al vacancies", "series": ["Guests in Ta₂AlC, on the Al site", "Pt in conducting carbides, on a metal's site"], "method": "Plane-wave PAW DFT in our DFT code, in a neutral periodic cell of the ideal crystal, of fixed size, at 0 K, with no zero-point energy or spin–orbit coupling. The learned potential PET-OMat-S 1.0 proposed starting structures, and gives none of the values. r²SCAN relaxed them with quicker settings: a 2×2×2 k-mesh, a smearing of 0.2 eV, coarser grids, larger cores for a host's late metals, and plane waves that fade out around 390 eV. r²SCAN's energies are single points at those structures, on a 6×6×5 mesh (interpolated from a coarser one) with that cutoff at 570 eV and a search for lower electronic and magnetic states, and are extrapolated from a smearing of 0.1 eV to none. PBEsol, RPBE and optB86b-vdW gave single points on the coarse mesh, with spin only where r²SCAN has moments and with those structures stretched to each one's own lattice, and take r²SCAN's correction for the mesh. Tantalum has 13 valence electrons.", "search": "The potential found 9 forms and tried 44 paths between them. r²SCAN then made 11 relaxations, screened the saddles that could matter by single points, and made 9 climbing-image elastic bands, from bent starts. No saddle's vibrations were calculated. The search allows one vacancy, within 6.1 Å of the guest, and at most one host atom on a wrong site, so it leaves out clusters of vacancies. This is diffusion through the perfect lattice, while in a real film grain boundaries are often much faster.", "definitions": "The migration barrier is the highest saddle of the lowest path found on which the guest can travel without end, over the defect's lowest form. The pair has to travel as a whole, so the vacancy must also get round the guest, or leave it and come back. A binding energy is positive where the two attract. The activation energies are the highest saddle over the lone guest on its site, with and without the cost of making the vacancy, and hold at low temperature while few guests are paired. But where a vacancy costs less than the binding energy, most guests on these sites are paired in equilibrium, so the one with equilibrium vacancies counts from the pair, and equals the migration barrier. Clusters aren't allowed for. A guest that prefers another sort of site has to pay that difference too. A removed host atom joins its own pure element (body-centred cubic Ta; face-centred cubic Al; diamond), so energies for different sites aren't for one equilibrium. A relaxation volume is by how much the defect would swell the crystal at a fixed shape (which the bulk modulus also assumes), and directions are on the conventional cell's three axes.", "known_errors": "Against measurements, the main method's activation energies with equilibrium vacancies, taken at a pure element's chemical potential or midway between the two and not at these records' narrower limits, were 51% off on average (2.25 eV, and at worst 101% too high, for Mo in MoSi₂) for 10 cases in TiC, ZrC, NbC, NiAl, MoSi₂, TiSi₂, CoSi₂ and TiN, and 9 were too high. That misses our mark for the values. The other functionals erred alike. The cell's size and the search's limits explain a part. The rest, which wasn't tested, is probably that real samples are off stoichiometry, and diffuse by clusters of defects or along boundaries. So diffusion in a real film may be many decades faster. The barrier wasn't checked apart from the other terms. In tests, a final mesh 1.6 times as dense moved 9 barriers by 0.01 eV on average (0.4% of their size, and 0.03 eV at most), and 21 vacancies' formation energies by 0.03 eV on average (1.4% of their size, and 0.13 eV at most). Cells of twice the size moved 14 barriers by 0.09 eV on average (3.0% of their size, and 0.39 eV at most), and 12 vacancies' formation energies by 0.07 eV on average (2.3% of their size, and 0.29 eV at most). VASP in our DFT code's place moved 7 barriers by 0.01 eV on average (0.3% of their size, and 0.02 eV at most), and 4 vacancies' formation energies by 0.01 eV on average (0.3% of their size, and 0.02 eV at most). The search can miss a lower path or form. Of 53 routes that a test searched again, twice as hard and with other potentials, 4 ended with a saddle or a resting form over 0.1 eV lower, and 2 with one that much higher, by up to 23% of the barrier. Binding energies are less sure in proportion. The denser mesh moved 7 of them by 0.03 eV on average (9% of their size, and 0.06 eV at most), and the larger cells moved 10 by 0.04 eV (10%, and 0.14 eV at most).", "host": {"name": "Ta₂AlC", "structure": "layered MAX phase", "space_group": "P6_3/mmc (194)", "r²SCAN lattice constants, Å": [3.076, 3.076, 13.93], "r²SCAN bulk modulus, GPa": 205, "supercell": "128 sites, at least 12.3 Å from their images", "formation energy, eV per atom": {"r²SCAN": -0.62, "PBEsol": -0.58, "RPBE": -0.56, "optB86b-vdW": -0.57}, "r²SCAN mean Bader charges, e": {"Ta": 1.03, "Al": -0.08, "C": -1.97}}, "values": {"migration barrier, eV": {"r²SCAN": 0.61, "PBEsol": 0.64, "RPBE": 0.6, "optB86b-vdW": 0.6}, "vacancy's formation energy, eV": {"against pure Al": {"r²SCAN": 2.94, "PBEsol": 3.01, "RPBE": 2.71, "optB86b-vdW": 2.92}}, "activation energy with equilibrium vacancies, eV": {"against pure Al": {"r²SCAN": 3.73, "PBEsol": 3.77, "RPBE": 3.43, "optB86b-vdW": 3.65}}, "binding energy of the lowest pair, eV": {"r²SCAN": -0.18, "PBEsol": -0.12, "RPBE": -0.13, "optB86b-vdW": -0.14}, "activation energy at a fixed concentration of vacancies, eV": {"r²SCAN": 0.79, "PBEsol": 0.76, "RPBE": 0.72, "optB86b-vdW": 0.74}, "r²SCAN binding energy of a pair 5.33 Å apart, eV": -0.18, "the path's highest hop that moves the guest": {"in which": "the guest moves 3.14 Å", "its top over the lowest pair, eV": {"r²SCAN": 0.58, "PBEsol": 0.62, "RPBE": 0.57, "optB86b-vdW": 0.57}}, "directions": "That barrier is for travel within the (0 0 1) plane or any equivalent. No way in all three dimensions was established. A vacancy that goes further than 6.1 Å from the guest wasn't tried, and might open more directions at that barrier.", "agreement": "r²SCAN, PBEsol, RPBE and optB86b-vdW put the migration barrier from 0.60 to 0.64 eV, a spread of 7% of r²SCAN's value."}, "rates": {"about": "Each is log₁₀ of a rate in s⁻¹, as ν exp(−E/kT) with that functional's energy. ν is 3.6 THz, the frequency in a sine-shaped well of the limiting hop's r²SCAN height, length and mass. That leaves out the entropy and the number of equivalent hops, which can add two or more decades, and an error of 0.1 eV is 0.75 decades at 400 °C.", "one pair's passages over the highest saddle": {"100 °C": {"r²SCAN": 4.3, "PBEsol": 3.9, "RPBE": 4.5, "optB86b-vdW": 4.4}, "400 °C": {"r²SCAN": 8.0, "PBEsol": 7.8, "RPBE": 8.1, "optB86b-vdW": 8.1}, "800 °C": {"r²SCAN": 9.7, "PBEsol": 9.6, "RPBE": 9.8, "optB86b-vdW": 9.7}}}, "the lowest form, in r²SCAN": {"form": "The guest is on a site of Al, 0.1 Å from its centre. Empty site: Al (5.2 Å from the guest).", "guest's nearest atoms' distances, Å": {"Ta": [2.85, 2.85, 2.86, 2.86, 2.93, 2.93], "Al": [2.88, 2.9, 2.95, 2.98, 3.05, 3.06]}, "guest's moment, μB": 0.0, "relaxation volume, Å³": 1.6, "atoms around the guest (x y z from it, Å)": "Ta -1.53 0.78 2.27; Ta -1.53 0.78 -2.27; Ta 1.55 0.78 2.27; Ta 1.55 0.78 -2.27; Al -1.42 2.51 0.00; Al 1.44 2.51 0.00; Ta 0.01 -1.87 -2.26; Ta 0.01 -1.87 2.26; Al -2.95 -0.09 0.00; Al 2.98 -0.09 0.00; Al -1.47 -2.67 0.00; Al 1.49 -2.67 0.00"}, "the highest saddle, in r²SCAN": {"on a hop in which": "an atom of Al moves 2.95 Å", "that atom's nearest atoms' distances, Å": {"Al": [2.55, 2.89], "Ta": [2.65, 2.65, 2.97, 2.97, 3.05, 3.05]}, "guest's nearest atoms' distances, Å": {"Al": [2.76, 2.78, 2.87, 3.0, 3.31], "Ta": [2.8, 2.8, 2.83, 2.83, 3.0, 3.0]}, "guest's moment, μB": 0.0, "relaxation volume, Å³": 3.4, "atoms around the guest (x y z from it, Å)": "Al -2.76 0.15 0.00; Al -1.26 -2.48 0.00; Ta -1.29 1.01 2.27; Ta -1.29 1.01 -2.27; Ta 0.25 -1.66 -2.27; Ta 0.25 -1.66 2.27; Al -1.05 2.66 0.00; Ta 1.79 1.02 2.18; Al 1.71 -2.47 0.00; Ta 1.79 1.02 -2.18; Al 3.31 -0.12 0.00"}, "path": {"about": "Energies here are r²SCAN's with the quicker settings, over form A, which is the lowest with the final ones. These hops can be repeated without end, and each round advances the guest by 2.66 Å along [1 2 0] on average.", "forms": {"A": {"energy, eV": 0.0, "form": "The guest is on a site of Al, 0.1 Å from its centre. Empty site: Al (5.2 Å from the guest)."}, "B": {"energy, eV": -0.02, "form": "The guest is on a site of Al, 0.25 Å from its centre. Empty site: Al (5.2 Å from the guest)."}, "C": {"energy, eV": -0.01, "form": "The guest is on a site of Al, 0.18 Å from its centre. Empty site: Al (3.1 Å from the guest)."}}, "hops": [{"from": "B", "to": "C", "in which": "an atom of Al moves 2.95 Å", "top, eV": 0.62}, {"from": "C", "to": "C", "in which": "the guest moves 3.14 Å", "top, eV": 0.55}, {"from": "C", "to": "C", "in which": "an atom of Al moves 2.64 Å", "top, eV": 0.17}, {"from": "C", "to": "B", "in which": "an atom of Al moves 2.95 Å", "top, eV": 0.62}, {"from": "B", "to": "B", "in which": "the guest moves 0.4 Å", "top, eV": 0.04}]}, "run_times": ["r²SCAN relaxation of the perfect supercell, in our DFT code (128 atoms): 80 s on 16 vCPUs (AMD EPYC).", "r²SCAN single points at the full cutoff, on the fine mesh with a search for lower electronic states, and on the coarse mesh, in our DFT code, 8 runs (127 to 128 atoms): 40 to 50 s each on one H100.", "single points in PBEsol, RPBE, optB86b-vdW, in our DFT code, 4 runs (127 to 128 atoms): 12 to 43 s each on one H100.", "relaxations of a reference crystal or molecule in each functional, in our DFT code, 10 runs (1 to 8 atoms): 6 to 70 s each on 8 vCPUs (AMD EPYC, AMD EPYC 9755).", "a search for forms and paths with the learned potential PET-OMat-S 1.0, which only proposes structures (127 atoms): 569 s on 8 vCPUs (Intel Xeon).", "a stretch of the search for the lowest path, which is many r²SCAN relaxations and elastic bands, in our DFT code (127 atoms): 203 s on one H100.", "a search for single sites' forms with the learned potential PET-OMat-S 1.0, which only proposes structures, 2 runs (127 to 128 atoms): 109 to 206 s each on 4 vCPUs (AMD EPYC).", "r²SCAN relaxations of one site, in our DFT code, 2 runs (127 to 128 atoms): 205 to 257 s each on 8 vCPUs (AMD EPYC, AMD EPYC 9755)."]}